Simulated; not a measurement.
{"formula": "K4PbPu3O12", "space_group": "Im-3m", "property": "refractive index and optical absorption", "method": {"name": "r²SCAN by independent particles, moved to HSE06's gap, without excitons, local fields, phonons or spin–orbit coupling", "program": "dft", "known_error": "In our test on PbTe, whose gap spin–orbit coupling nearly closes, this method falsely made it a solar cell of 28% efficiency."}, "notes": ["Spin–orbit coupling, which is left out, splits a partly filled f shell, and may change the gap and this spectrum markedly.", "The onsets share the error of HSE06's gap. We have no test on such magnets, and in our tests on four magnetic dioxides of actinides HSE06 missed the measured gap by 0.3 eV on average.", "Coordinates of k are in the reciprocal axes of the conventional cell.", "The remaining notes are on the crystal's structure and ground state.", "A partly filled 5f shell has several states in r²SCAN, and a calculation can end in one that is up to 0.1 eV per atom above the lowest, with another gap and another ranking of the magnetic orders.", "r²SCAN puts the filled 5f levels of plutonium too high and the empty ones too low, so the real gap may be much wider than r²SCAN's, as it was by 1.5 to 2 eV in our tests of three dioxides.", "The ground state's two gaps alone don't show whether spin–orbit coupling has inverted the bands.", "With spin–orbit coupling a gap in r²SCAN is usually too narrow, unless the bands are inverted, so it needn't be nearer the real one than the gap without.", "r²SCAN can choose the wrong magnetic order, or give one to a crystal that really has none."], "caution": "Some of these results are doubtful; see the notes after them.", "values": {"refractive_index_at_long_wavelengths": 2.35, "electronic_permittivity": 5.52, "refractive_index_at_589_nm": 2.93, "abbe_number": null, "onset_of_direct_absorption_at_1_per_μm_eV": 2.22, "onset_above_band_gap_eV": 0.22, "onset_of_direct_absorption_at_10_per_μm_eV": 2.25, "direct_absorption_at_589_nm_per_μm": 0, "efficiency_of_an_ideal_solar_cell_0.5_μm_thick_by_direct_absorption_percent": 15.6}, "structure": {"cell": {"a": 8.621}, "sites": [["K", "8c", 0.25, 0.25, 0.25], ["Pb", "2a", 0, 0, 0], ["Pu", "6b", 0, 0.5, 0.5], ["O", "12d", 0.25, 0, 0.5], ["O", "12e", 0.2797, 0, 0]], "relaxed_in": "r²SCAN", "starting_structure": "a calculated one from the Alexandria database"}, "ground_state": {"method": "r²SCAN", "program": "dft", "energy_above_hull_meV_per_atom": 24, "magnetic_order": "ferromagnetic"}, "notes_on_the_results": {"notes": ["Spin–orbit coupling takes much of r²SCAN's gap, so this spectrum, which lacks it, may be far from the real one.", "Every transition is moved up by 1.64 eV, which makes the least direct gap 2.22 eV, as in HSE06. The band gap in HSE06 is 2.00 eV, and without phonons nothing is absorbed between the two. The calculated cell is nearly 4 copies of a smaller one, whose bands it folds together, so the least direct gap here may be an indirect gap of that smaller cell.", "The transition across r²SCAN's least direct gap, at a point near k = (0.5, 0.5, 0.29) in this cell's folded zone, is weak: its Kane energy 2|p|²/m is 0.08 eV, as a mean over polarisations. The first transition at that point whose mean Kane energy is 1 eV or more lies 2.99 eV higher. But absorption is strong just above that gap, so the transition across the least direct gap doesn't describe the edge.", "Up to 9 eV, the mean ε₂, smoothed by 0.1 eV, has 6 peaks, of which the lowest in energy and the most prominent are 6.1 at 2.4 eV, 2.7 at 3.9 eV, 6.8 at 5.1 eV and 6.1 at 6.2 eV.", "The index doesn't rise from 656 nm to 486, where it is 2.67 and 2.44, so it has no Abbe number.", "Sunlight (AM1.5G) offers 14.5 mA/cm² above the band gap of 2.00 eV, of which a film 500 nm thick on a mirror, with no reflection at its front, absorbs 10.0 by direct transitions. With only the radiative loss of a perfect absorber with that gap, a film's efficiency would be 15.6%. That is as uncertain as the absorption near the edge.", "The shift exceeds the gap that it corrects, so the strength of the absorption near the edge is uncertain. Where that absorption is strong, the index is uncertain too, even at long wavelengths. In a magnet one shift for all transitions is crude, and those within an ion's own shell, which colour many such crystals, are missing. With Pb and Pu, spin–orbit coupling could lower the edge by anything from almost nothing to about 1.2 eV, and no value from this spectrum is corrected for that. If p, d or f levels of Pb and Pu form a band edge, spin–orbit coupling mixes them, which can brighten a weak or forbidden transition, though not one that parity forbids. r²SCAN misplaces the f levels of Pu, so the transitions from or to them are unreliable.", "The remaining notes are on the crystal's structure and ground state.", "The ground state's moments on plutonium are the spins alone, without the orbital moments that spin–orbit coupling brings. The real moments on plutonium, and their order, may be quite different, or they may vanish."]}, "run_times": {"this_property": ["HSE06 single point with band energies, 2 runs (20 atoms, 3×3×3 k-mesh, bands at 4 k-points, spin-polarised): 2.5 to 3.5 min each on 16 vCPUs (Intel Xeon).", "PBEsol+U single point, 2 runs (20 atoms, 2×2×2 k-mesh, spin-polarised): 10 to 19 s each on 4 vCPUs (Intel Xeon).", "PBEsol+U search for the lowest filling of the orbitals (20 atoms, 2×2×2 k-mesh, spin-polarised, light settings): 3.2 min on 4 vCPUs (Intel Xeon).", "r²SCAN single point with independent-particle optics, 2 runs (20 atoms, 256 k-points, spin-polarised): 38 s (1 k-point for the optics, 63 empty bands) and 6.5 min (102 empty bands, k·p interpolation between the k-points) on 16 vCPUs (Intel Xeon).", "Together these used 3.8 vCPU-hours."]}}